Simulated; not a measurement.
{"formula": "HfTa3C4", "space_group": "Pm-3m", "property": "phonon spectrum", "method": {"name": "harmonic phonons by finite displacements in r²SCAN", "program": "The DFT code for the forces and phonopy 4.13 for the interpolation, with our own scripts for the force constants and sums", "known_error": "In our tests on crystals that r²SCAN makes metals without moments, the entropy at 298 K was typically 2% from the measured one and at worst 13% too low (13 crystals), the highest optical frequency at Γ, without any longitudinal shift, typically 4% and at worst 14% (14), and the zone's boundary wasn't tested."}, "notes": ["The force constants are from frozen waves at 5 distinct wavevectors, on a superlattice that is at least 12 Å across.", "The electrons are smeared by 0.15 eV, which weakens any anomaly that comes from the Fermi surface.", "The sums over the modes are given whether or not the crystal survives to each temperature, and leave out anharmonicity, thermal expansion and the electrons' part.", "The k-points can move a metal's low modes far: in our tests a denser mesh raised one by half in one metal, and made a large imaginary one real in another.", "An instability that the Fermi surface causes between the calculated wavevectors could be missed, as could a weak one to a uniform strain.", "The Debye temperature is that of a Debye spectrum with the same mean frequency, and can lie far from the usual one, which rests on the sound waves.", "The dispersion's lines are in the reciprocal axes of the conventional cell, and run from Γ up to the wave that doubles the primitive cell. A point with * is interpolated, which is least sure for the lowest branches, and can make a real mode imaginary.", "The values leave out spin–orbit coupling."], "values": {"has_imaginary_modes": false, "highest_frequency_cm-1": 740, "optical_frequencies_at_gamma_cm-1": [153, 153, 153, 159, 159, 159, 189, 189, 189, 517, 517, 517, 542, 542, 542, 574, 574, 574, 655, 655, 655], "frequencies_at_zone_boundary_cm-1": {"R": [43, 43, 83, 95, 95, 95, 100, 100, 100, 200, 200, 200, 575, 575, 575, 595, 595, 595, 658, 658, 658, 661, 661, 740], "M": [71, 88, 109, 110, 110, 127, 146, 149, 149, 156, 186, 186, 529, 529, 529, 572, 580, 580, 608, 608, 635, 635, 663, 702], "X": [99, 101, 118, 118, 119, 119, 120, 160, 162, 162, 180, 180, 519, 519, 528, 528, 564, 564, 586, 586, 597, 646, 646, 681]}, "dispersion_cm-1": {"(ζ, 0, 0)": {"ζ = 0": [0, 0, 0, 153, 153, 153, 159, 159, 159, 189, 189, 189, 517, 517, 517, 542, 542, 542, 574, 574, 574, 655, 655, 655], "ζ = 1/8*": [29, 29, 65, 150, 155, 155, 155, 161, 161, 187, 189, 189, 520, 520, 527, 542, 542, 550, 574, 574, 580, 654, 654, 659], "ζ = 1/4*": [57, 57, 104, 137, 139, 155, 155, 163, 163, 179, 187, 187, 524, 524, 539, 539, 552, 567, 572, 572, 592, 651, 651, 668], "ζ = 3/8*": [87, 87, 109, 114, 122, 143, 143, 163, 163, 167, 183, 183, 522, 522, 532, 532, 567, 567, 575, 581, 598, 647, 647, 677], "ζ = 1/2": [99, 101, 118, 118, 119, 119, 120, 160, 162, 162, 180, 180, 519, 519, 528, 528, 564, 564, 586, 586, 597, 646, 646, 681]}, "(ζ, ζ, 0)": {"ζ = 0": [0, 0, 0, 153, 153, 153, 159, 159, 159, 189, 189, 189, 517, 517, 517, 542, 542, 542, 574, 574, 574, 655, 655, 655], "ζ = 1/8*": [42, 54, 84, 146, 154, 156, 157, 159, 162, 186, 189, 190, 523, 527, 535, 543, 550, 551, 574, 580, 581, 653, 655, 660], "ζ = 1/4*": [82, 85, 124, 136, 139, 144, 158, 160, 164, 178, 185, 191, 531, 541, 548, 564, 565, 567, 576, 596, 599, 646, 657, 675], "ζ = 3/8*": [85, 96, 119, 120, 120, 129, 142, 154, 156, 173, 181, 188, 529, 534, 545, 566, 576, 578, 602, 606, 623, 639, 661, 693], "ζ = 1/2": [71, 88, 109, 110, 110, 127, 146, 149, 149, 156, 186, 186, 529, 529, 529, 572, 580, 580, 608, 608, 635, 635, 663, 702]}, "(ζ, ζ, ζ)": {"ζ = 0": [0, 0, 0, 153, 153, 153, 159, 159, 159, 189, 189, 189, 517, 517, 517, 542, 542, 542, 574, 574, 574, 655, 655, 655], "ζ = 1/8*": [62, 62, 99, 148, 148, 155, 159, 159, 164, 184, 191, 191, 530, 530, 543, 550, 552, 552, 578, 583, 583, 654, 654, 662], "ζ = 1/4": [99, 99, 129, 129, 140, 144, 144, 153, 167, 173, 198, 198, 554, 554, 565, 572, 572, 586, 598, 609, 609, 654, 654, 686], "ζ = 3/8*": [82, 82, 107, 107, 115, 116, 116, 121, 127, 193, 200, 200, 570, 570, 573, 589, 589, 593, 642, 642, 642, 657, 657, 722], "ζ = 1/2": [43, 43, 83, 95, 95, 95, 100, 100, 100, 200, 200, 200, 575, 575, 575, 595, 595, 595, 658, 658, 658, 661, 661, 740]}}, "density_of_states": {"bin_width_cm-1": 40, "percent_of_modes": [0, 2, 14, 19, 15, 0, 0, 0, 0, 0, 0, 0, 0, 13, 17, 7, 10, 3, 0]}, "mean_frequency_cm-1": 368, "mean_frequency_by_element_cm-1": {"Hf": 169, "Ta": 135, "C": 593}, "debye_temperature_of_the_mean_frequency_K": 706, "widest_gap_cm-1": 317, "branch_groups": [{"branches": 12, "range_cm-1": [0, 200], "kinetic_energy_percent": {"Ta": 75, "Hf": 25}}, {"branches": 12, "range_cm-1": [517, 740], "kinetic_energy_percent": {"C": 99}}], "zero_point_energy_meV_per_atom": 68.5, "vibrational_free_energy_meV_per_atom": {"50 K": 68, "100 K": 66, "200 K": 55, "298 K": 37, "600 K": -53, "1000 K": -228}, "vibrational_entropy_J_per_K_mol_atoms": {"50 K": 1.6, "100 K": 6.2, "200 K": 14.3, "298 K": 21.0, "600 K": 35.7, "1000 K": 47.7}, "isochoric_heat_capacity_J_per_K_mol_atoms": {"50 K": 4.1, "100 K": 9.1, "200 K": 14.7, "298 K": 18.5, "600 K": 22.9, "1000 K": 24.2}, "isochoric_specific_heat_at_298_K_J_per_g_K": 0.193, "mean_on_site_force_constant_N_per_m": {"Hf": 336, "Ta": 216, "C": 252}, "rms_displacement_along_one_axis_at_298_K_Å": {"Hf": 0.045, "Ta": 0.054, "C": 0.057}, "rms_displacement_along_one_axis_at_0_K_Å": {"Hf": 0.025, "Ta": 0.027, "C": 0.05}}, "structure": {"cell": {"a": 4.5}, "sites": [["Hf", "1a", 0, 0, 0], ["Ta", "3c", 0, 0.5, 0.5], ["C", "1b", 0.5, 0.5, 0.5], ["C", "3d", 0.5, 0, 0]], "relaxed_in": "r²SCAN", "starting_structure": "a calculated one from the Alexandria database"}, "ground_state": {"method": "r²SCAN", "program": "dft", "energy_above_hull_meV_per_atom": 11, "magnetic_order": "none"}, "notes_on_the_results": {"notes": ["The zone's boundary is listed only where a wave doubles the cell. The softest mode there has 100% of its kinetic energy on Ta. Ta moves furthest."]}, "run_times": {"this_property": ["r²SCAN single point (8 atoms, 1,024 k-points): 19 s on 4 vCPUs (Intel Xeon).", "r²SCAN single point, 13 runs: from 30 s (8 atoms, 1,024 k-points) to 3.6 min (32 atoms, 256 k-points) on 16 vCPUs (Intel Xeon), summing to 18 min.", "phonopy, phonon spectrum and thermal properties from given force constants (8 atoms): 1 s on 4 vCPUs (Intel Xeon).", "phonopy, phonon density of states from given force constants (8 atoms): 1 s on 4 vCPUs (Intel Xeon).", "phonopy, phonon dispersion from given force constants (8 atoms): 1 s on 4 vCPUs (Intel Xeon).", "Together these used 4.8 vCPU-hours."]}}